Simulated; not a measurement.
{"formula": "Ge4P3", "space_group": "R-3m", "property": "one free layer's structure and bands, and the energy to peel it off the crystal", "method": {"name": "r²SCAN+rVV10", "program": "dft", "known_error": "In our tests its exfoliation energies lay within the wide scatter of measurements for three crystals and 35% under the one measurement for a fourth, and of gapless layers only graphene has been compared, whose work function it put 0.3 eV too low."}, "notes": ["The layer's values leave out spin–orbit coupling.", "The layer was relaxed with about 14 Å of vacuum between its images, keeping its symmetry, and wasn't tested for distortions or unstable vibrations. Its cell is converged to about 0.3% by its stress, with any steps made between relaxations in fixed cells.", "The space group and the ground state are the bulk crystal's, as are the sizes of the errors in the later notes, though their warnings about the method hold for the layer too."], "caution": "Some of these results are doubtful; see the notes after them.", "values": {"exfoliation_energy_meV_per_Å2": 79.2, "exfoliation_energy_meV_per_atom": 132, "layer_band_gap_eV": 0.0, "layer_states_at_fermi_level_per_eV_per_atom": 0.31, "layer_work_function_eV": 5.13, "layer_magnetic_order": "none", "layer_thickness_between_outermost_nuclei_Å": 8.97, "layer_strain_when_freed_percent": -1.3, "layer_spacing_in_the_crystal_Å": 10.81, "shortest_contact_between_layers_Å": 2.95}, "structure": {"free_layer": {"layer_group_in_its_standard_setting": "p-3m1", "cell": {"a": 3.618, "b": 3.618, "gamma": 120.0}, "columns": ["element", "x", "y", "height_Å"], "atoms": [["Ge", 0.0, 0.0, -4.483], ["Ge", 0.3333, 0.6667, -1.434], ["Ge", 0.6667, 0.3333, 1.434], ["Ge", 0.0, 0.0, 4.483], ["P", 0.6667, 0.3333, -3.219], ["P", 0.0, 0.0, 0.0], ["P", 0.3333, 0.6667, 3.219]], "relaxed_in": "r²SCAN+rVV10"}, "bulk_crystal": {"cell": {"a": 3.664, "c": 32.432}, "sites": [["Ge", "6c", 0, 0, 0.135], ["Ge", "6c", 0, 0, 0.2897], ["P", "3a", 0, 0, 0], ["P", "6c", 0, 0, 0.4307]], "relaxed_in": "r²SCAN+rVV10", "starting_structure": "a calculated one from the Alexandria database"}}, "ground_state": {"method": "r²SCAN+rVV10", "program": "dft", "energy_above_hull_meV_per_atom": 120, "magnetic_order": "none"}, "notes_on_the_results": {"notes": ["The shortest contact between the crystal's layers is Ge–Ge, which may be partly a chemical bond, unlike those in the van der Waals crystals of our tests."]}, "run_times": {"this_property": ["r²SCAN+rVV10 single point, 6 runs (7 atoms, 1,350 k-points): 10 to 19 s each on 16 vCPUs (AMD EPYC), summing to 80 s.", "r²SCAN+rVV10 single point, 2 runs (7 atoms, 225 k-points, cell with vacuum): 8 to 9 s each on 4 vCPUs (AMD EPYC).", "r²SCAN+rVV10 relaxation in a fixed cell, 3 runs (7 atoms, 225 k-points, cell with vacuum, 5 steps): 7 to 8 s each on 16 vCPUs (AMD EPYC), summing to 23 s.", "r²SCAN+rVV10 single point with band energies (7 atoms, 225 k-points, bands at 107 k-points, cell with vacuum): 11 s on 16 vCPUs (AMD EPYC).", "Together these used 32 vCPU-minutes."]}}